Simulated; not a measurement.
{"material": "Fm-3m MgO(100) on Fm-3m TiC(100)", "what": "A dielectric film's permittivity, and the inverse capacitance of its ideal interface, calculated in r²SCAN+rVV10", "check_against_measurements": "The interface capacitance from this method failed its check against measurements, so it is only an ideal, abrupt interface's and shouldn't be taken for a real device's. On six measured capacitors it did worse than guessing, being about 60 m²/F too low for two of amorphous Al₂O₃, for which sapphire stood in, and from 7 too low to 9 too high for the others. The permittivities were far better than guessing, but also missed the bars that were set beforehand: the static one through a few crystals with soft modes, and the electronic one narrowly.", "cell": {"method": "Both lattices are from r²SCAN+rVV10 in VASP, and the electrode is strained to fit the film. This is the pair's smallest fit, whose faces needn't be those that would grow. The learned potential PET-MAD, with D3's dispersion, relaxed 32 placings and chose the endings and how the two lie. r²SCAN+rVV10 in our DFT code then relaxed the stack to 0.01 eV/Å, within any symmetry that it nearly had, and with the electrode's last 3 Å held where that potential left it. The DFT runs have no spin. It wasn't searched for unstable modes, and nothing tests whether the two would react.", "film": {"bulk_lattice_lengths_A": [4.185, 4.185, 4.185], "atoms": 22, "thickness_between_outer_atoms_A": 21.0, "plane_at_the_interface_before_relaxing": "1 Mg and 1 O"}, "electrode": {"bulk_lattice_lengths_A": [4.326, 4.326, 4.326], "atoms": 10, "thickness_between_outer_atoms_A": 8.8, "plane_at_the_interface_before_relaxing": "1 Ti and 1 C", "strain_in_the_plane": "−3.3% and −3.3%"}, "shortest_distance_across": "2.26 Å, from the electrode's C to the film's Mg"}, "definitions": "The permittivity is along the film's normal. For a film of thickness t, 1/C per area is t/(ε ε₀) plus this one interface's inverse capacitance, and a capacitor's other interface adds its own. t counts from where the film would begin if all its atoms had the density of its middle, and each Å by which that plane is moved into the film adds 11.29/ε m²/F. A negative value only means that the film acts thinner than t. The added oxide thickness is the same quantity in Å of SiO₂. The electrode's imperfect screening is included. A small part of that, the Fermi level's rise within its bands, was worked out from its levels outside the program. Here t counts from 1.21 Å above the electrode's highest atom. Our DFT code's own output counts t from the input's dielectric_boundary, midway between the two sides, and lacks that small part, so it prints another value.", "with_relaxed_ions": {"method": "r²SCAN+rVV10, on 9×9 k-points with 0.15 eV of Gaussian smearing. A charged sheet over the film draws in 3×10¹² electrons per cm², and the values come from a straight line through the potential's change in the film. The ions relax in its field, at 0 K, with the film free along its normal and in shear but clamped in its plane. Constant forces cancel those that the first relaxation left.", "program": "Our DFT code (PAW, 500 eV)", "known_error": "The permittivity was a median of 4% from measurements at room temperature, on 39 crystals, but four of the five measured above 30 came out 18 to 110% too high. The inverse capacitance failed its check, and in trials on about 40 stacks a thicker film, a tighter relaxation or an electrode's finer k-mesh moved it by up to 0.8 m²/F, but for one that then fell into another structure.", "errors_from_the_lines_bend_and_any_leak_alone": {"permittivity": 0.005, "inverse_capacitance_m2_per_F": 0.007}, "static_permittivity": 9.79, "inverse_interface_capacitance_m2_per_F": 0.2, "added_oxide_thickness_A": 0.1}, "with_frozen_ions": {"method": "r²SCAN+rVV10, on 9×9 k-points with 0.15 eV of Gaussian smearing. A charged sheet over the film draws in 3×10¹² electrons per cm², and the values come from a straight line through the potential's change in the film. The ions are frozen.", "program": "Our DFT code (PAW, 500 eV)", "known_error": "The permittivity was 5% too high on average, against 36 measured crystals. This inverse capacitance wasn't compared with measurements. A k-mesh twice as fine moved it by up to 0.3 m²/F on ten electrodes. VASP repeated it within 0.5 on five of the six stacks that had a value in both codes.", "errors_from_the_lines_bend_and_any_leak_alone": {"permittivity": 0.001, "inverse_capacitance_m2_per_F": 0.02}, "electronic_permittivity": 3.02, "inverse_interface_capacitance_m2_per_F": 1.4, "added_oxide_thickness_A": 0.5}, "bulk_crystal": {"method": "The dielectric response of the film's bulk crystal in r²SCAN+rVV10, along the film's normal, at 0 K and in a fixed cell", "program": "our DFT code", "known_error": "Against measurements, the electronic value was 5% too high on average (41 crystals). The static one was a median of 5% off (43), but up to 60% too high where a mode is soft, and over three times too high in rutile.", "pressure_at_this_lattice_GPa": 1.3, "static_permittivity": 9.38, "electronic_permittivity": 3.01}, "structure": {"about": "As relaxed above. The first 22 atoms are the film's.", "cell_in_the_plane_A": [[2.959, 0.0], [0.0, 2.959]], "symbols": "Mg O Mg O Mg O Mg O Mg O Mg O Mg O Mg O Mg O Mg O Mg O Ti C Ti C Ti C Ti C Ti C", "positions_A": "2.96 2.96 38.07; 1.48 1.48 38.11; 1.48 1.48 35.99; 2.96 2.96 35.98; 2.96 2.96 33.88; 1.48 1.48 33.88; 1.48 1.48 31.78; 0.00 0.00 31.78; 2.96 2.96 29.68; 1.48 1.48 29.68; 1.48 1.48 27.58; 0.00 2.96 27.58; 0.00 0.00 25.48; 1.48 1.48 25.48; 1.48 1.48 23.38; 2.96 0.00 23.38; 0.00 0.00 21.28; 1.48 1.48 21.28; 1.48 1.48 19.18; 0.00 2.96 19.18; 0.00 2.96 17.08; 1.48 1.48 17.08; 1.48 1.48 6.12; 0.00 2.96 6.00; 0.00 2.96 8.24; 1.48 1.48 8.22; 1.48 1.48 10.43; 0.00 2.96 10.41; 0.00 2.96 12.61; 1.48 1.48 12.63; 1.48 1.48 14.80; 0.00 2.96 14.82"}, "run_times": ["structure search with the learned potential PET-MAD and D3 (32 atoms): 106 s on 16 vCPUs (AMD EPYC).", "r²SCAN+rVV10 relaxation of the stack in our DFT code (32 atoms): 30 s on 16 vCPUs (AMD EPYC).", "r²SCAN+rVV10 gating of the stack with frozen ions in our DFT code (32 atoms): 40 s on 16 vCPUs (AMD EPYC).", "r²SCAN+rVV10 gating of the stack with relaxed ions in our DFT code (32 atoms): 138 s on 16 vCPUs (AMD EPYC).", "r²SCAN+rVV10 dielectric response of the bulk crystal in our DFT code (2 atoms): 12 s on 16 vCPUs (AMD EPYC)."]}